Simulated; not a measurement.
{"material": "amorphous Si₀.₉Dy₀.₁O₁.₉₅ on monolayer WS₂", "family": "amorphous insulators on monolayer channels", "design": {"channel": "WS2", "host": "Si", "guest": "Dy", "share": 0.1, "nitrogen": 0}, "what": "one periodic stack of amorphous Si₀.₉Dy₀.₁O₁.₉₅ and monolayer WS₂, with two interfaces", "formula": "Dy4W12H8O86S24Si38", "method": "A stack is periodic, with one perfect trigonal prismatic sheet of 12 formula units between the two faces of a film of the insulator. The film was melted and quenched alone by the learned potential PET-MAD, with every mass set to 25 u, and four hydrogens on each face, which extra anions balance (two H₂O in an oxide). Restraints kept it within 21 Å, the anions apart, and each hydrogen on an anion near its face. That potential, with D3's dispersion, laid the sheet on the film and set the stack's height. Then r²SCAN+rVV10 relaxed its atoms for up to about eight steps at Γ, and r²SCAN at one other k-point lined up the sheet and the film's middle by the potentials at their atoms. The insulator's edges are medians over 6 cells of the glass alone, which PET-MAD quenched and r²SCAN relaxed. They are from PBE0 with 1/ε∞ of exact exchange, in one snapshot of PET-MAD's zero-point and 300 K vibrations. The sheet is cut from the 2H crystal, as r²SCAN+rVV10 relaxes that. Its edges are the free sheet's in HSE06, each moved as spin–orbit coupling moves r²SCAN's. The code is our DFT code, but for the crystal, the spin–orbit shifts and the glass's ε∞, which are VASP's.", "check_against_measurements": {"summary": "This method failed its check, against 20 barriers for holes by photoemission on MoS₂ and WS₂ of one or more layers. A change of insulator was 1.31 eV off (root mean square), where 0.5 was allowed and predicting no change gives 1.28. The values were 1.0 eV off, and the worst, one each of TiO₂ and ZnO, 2.5 eV. Three changes of channel on silica were 0.95 eV off, against 0.57. Six conduction edges by internal photoemission were from 0.4 eV too low to 1.4 eV too high. These figures are from before hydrogen was tethered to the anions in the melt. The channel's gap, which the barrier for electrons subtracts, is unchecked, as are the density, the permittivity and the bonds.", "properties": {}}, "known_limit": "Where our DFT code holds a lanthanide's 4f shell in the core, it uses pslibrary's PAW files with an added f projector. That projector was set by agreement with VASP, so a repeat in VASP isn't wholly independent.", "caveats": ["The barriers rest on the dipoles of the film's faces, which the potential and the assumed amount of hydrogen set, and the standard errors leave that out. The potential feels no long-range field, and nothing keeps a film unpolarised. So a stack's barriers are for the film's middle, between faces whose own can differ by 2 eV. An insulator that is grown on a sheet may meet it quite differently, and its screening of the sheet's gap isn't included.", "A stack has a gap if r²SCAN gives it over 0.3 eV at its one k-point. The others are averaged in, and the mean is unsound if they are the majority.", "The learned potential treated Dy as Y. DFT has Dy with its 4f shell in the core, so the edges leave out any 4f levels.", "By our own rule, a cell is partly crystallised if its cations' strongest Bragg peak is over half a perfect crystal's. Glassy ones have 0.15 to 0.4 of it, and some lie between.", "The hybrid's gaps of these glasses can miss those of real films by about 2 eV either way. Silica's is 9.9 eV against a measured 8.9 (Afanas'ev and Stesmans, 2000).", "The quick quench leaves defects in some films, such as molecules of water, or silicon with under four anions."], "against_photoemission": "This very pair wasn't compared. In the check's SiO₂ on monolayer WS₂, the barrier for holes is 0.97 eV above one group's measured value. In the check's SiO₂ on multilayer WS₂, the insulator's conduction edge over the channel's valence edge is 0.59 eV above one group's measured value, and the barrier for holes is 0.85 eV above one group's measured value. This design may miss by another amount.", "this_stack": {"electron_barrier_ev": 1.584, "hole_barrier_ev": 5.194, "r2scan_gap_at_one_k_point_ev": 2.477}, "mean_of_all_stacks": {"electron_barrier_ev": 2.61, "hole_barrier_ev": 4.168, "percent_with_a_gap": 100.0}, "partly_crystallised": false, "strongest_bragg_peak_of_the_cations": 0.304, "closest_pair_across_without_hydrogen": {"atoms": "S–O", "angstrom": 2.89}, "hydrogens_on_no_anion": 0, "oxygens_with_two_or_more_hydrogens": 1, "silicons_with_under_four_anions": 0, "quench_ps": 13.8, "structure_from_learned_potential": {"lattice_angstrom": [[10.97, 0.0, 0.0], [-5.485, 9.5, 0.0], [0.0, 0.0, 28.355]], "sites_fractional": [["W", 0.1796, 0.6828, 0.0589], ["S", 0.8468, 0.3494, 0.0048], ["S", 0.848, 0.3496, 0.1142], ["W", 0.3465, 0.0161, 0.0588], ["S", 0.0133, 0.6825, 0.0036], ["S", 0.0142, 0.6837, 0.1142], ["W", 0.1795, 0.182, 0.0582], ["S", 0.8467, 0.8482, 0.0036], ["S", 0.8477, 0.8496, 0.1139], ["W", 0.3467, 0.5166, 0.0589], ["S", 0.0131, 0.1827, 0.0032], ["S", 0.0119, 0.1804, 0.1127], ["W", 0.5134, 0.8496, 0.0592], ["S", 0.1806, 0.5162, 0.0037], ["S", 0.1802, 0.5169, 0.1136], ["W", 0.514, 0.3498, 0.0591], ["S", 0.1802, 0.0155, 0.0033], ["S", 0.1801, 0.017, 0.1133], ["W", 0.6801, 0.6827, 0.0592], ["S", 0.3473, 0.3501, 0.0037], ["S", 0.3455, 0.3489, 0.1135], ["W", 0.8461, 0.0148, 0.0585], ["S", 0.5136, 0.6833, 0.0041], ["S", 0.5126, 0.683, 0.1142], ["W", 0.6799, 0.1823, 0.0594], ["S", 0.3469, 0.8494, 0.0042], ["S", 0.3465, 0.8501, 0.114], ["W", 0.8474, 0.517, 0.0593], ["S", 0.514, 0.1831, 0.0042], ["S", 0.5129, 0.1825, 0.1141], ["W", 0.0137, 0.8489, 0.0587], ["S", 0.6804, 0.5162, 0.0041], ["S", 0.6803, 0.5164, 0.1144], ["W", 0.0143, 0.3493, 0.0589], ["S", 0.6799, 0.0162, 0.0042], ["S", 0.6806, 0.0162, 0.1142], ["O", 0.092, 0.8887, 0.2096], ["O", 0.0458, 0.7353, 0.6199], ["O", 0.8105, 0.3716, 0.6732], ["Si", 0.836, 0.7311, 0.7033], ["O", 0.9362, 0.3497, 0.7473], ["Si", 0.4366, 0.9098, 0.8711], ["O", 0.5368, 0.1004, 0.7435], ["O", 0.3711, 0.0172, 0.284], ["O", 0.9037, 0.965, 0.2295], ["Si", 0.0038, 0.2666, 0.7749], ["O", 0.3621, 0.7719, 0.3047], ["O", 0.4273, 0.0044, 0.8289], ["O", 0.1927, 0.5307, 0.2548], ["O", 0.0274, 0.3307, 0.6662], ["O", 0.6037, 0.9198, 0.6629], ["O", 0.1464, 0.3066, 0.7453], ["Si", 0.779, 0.5706, 0.3914], ["O", 0.0813, 0.663, 0.2992], ["Si", 0.5321, 0.868, 0.4639], ["Si", 0.1958, 0.9633, 0.5047], ["Dy", 0.399, 0.5295, 0.4898], ["Si", 0.1003, 0.743, 0.6741], ["Si", 0.1259, 0.2114, 0.5198], ["O", 0.9371, 0.3061, 0.2553], ["Si", 0.8553, 0.0318, 0.4717], ["O", 0.6921, 0.079, 0.8136], ["O", 0.3226, 0.9876, 0.5405], ["Si", 0.7546, 0.9807, 0.7943], ["O", 0.9484, 0.1056, 0.5199], ["O", 0.0701, 0.9976, 0.6015], ["Si", 0.0561, 0.6973, 0.5656], ["Si", 0.8556, 0.7976, 0.4204], ["O", 0.6981, 0.891, 0.5787], ["O", 0.8774, 0.4545, 0.8282], ["O", 0.5536, 0.3088, 0.6743], ["Dy", 0.7487, 0.1469, 0.2907], ["O", 0.4453, 0.8314, 0.5147], ["O", 0.4652, 0.9285, 0.5976], ["O", 0.1884, 0.3526, 0.4906], ["O", 0.364, 0.2361, 0.314], ["O", 0.3564, 0.5875, 0.8896], ["Si", 0.6567, 0.8354, 0.6982], ["O", 0.2455, 0.947, 0.4531], ["O", 0.0722, 0.5152, 0.8908], ["Si", 0.5665, 0.1157, 0.7992], ["O", 0.6103, 0.272, 0.8204], ["O", 0.7097, 0.6754, 0.3952], ["O", 0.7652, 0.8559, 0.8243], ["O", 0.501, 0.1811, 0.457], ["O", 0.5154, 0.8283, 0.8493], ["O", 0.6754, 0.4161, 0.4119], ["Si", 0.1927, 0.1516, 0.6129], ["O", 0.7508, 0.6419, 0.5523], ["Si", 0.5899, 0.3518, 0.4609], ["O", 0.1769, 0.2997, 0.2813], ["O", 0.4696, 0.9374, 0.4288], ["O", 0.8564, 0.0871, 0.3397], ["O", 0.5431, 0.6691, 0.6932], ["Si", 0.9645, 0.0831, 0.3754], ["O", 0.1836, 0.2063, 0.6655], ["O", 0.021, 0.3175, 0.8291], ["O", 0.1866, 0.2581, 0.5737], ["O", 0.8348, 0.2709, 0.8977], ["O", 0.4882, 0.4122, 0.4742], ["O", 0.8518, 0.8762, 0.4711], ["O", 0.9123, 0.6849, 0.4266], ["Si", 0.5072, 0.3388, 0.6213], ["O", 0.8335, 0.5563, 0.3407], ["Si", 0.9183, 0.6223, 0.2917], ["O", 0.0644, 0.5848, 0.6908], ["O", 0.2123, 0.7156, 0.5593], ["O", 0.2621, 0.861, 0.6802], ["Si", 0.9468, 0.3854, 0.8611], ["O", 0.0576, 0.8182, 0.5281], ["Si", 0.9641, 0.4152, 0.6943], ["Si", 0.6994, 0.691, 0.8063], ["Si", 0.5638, 0.8556, 0.6079], ["Si", 0.7542, 0.4977, 0.5489], ["O", 0.273, 0.6264, 0.8176], ["Si", 0.7102, 0.4253, 0.6954], ["Si", 0.2192, 0.6785, 0.2734], ["O", 0.5214, 0.0075, 0.9155], ["O", 0.2794, 0.7861, 0.889], ["Si", 0.4293, 0.6606, 0.8378], ["Si", 0.4416, 0.1428, 0.3229], ["O", 0.108, 0.0324, 0.2883], ["Si", 0.4011, 0.0382, 0.4272], ["O", 0.4757, 0.4668, 0.6239], ["Si", 0.006, 0.911, 0.252], ["O", 0.7541, 0.5808, 0.6754], ["O", 0.5777, 0.9779, 0.2518], ["O", 0.7231, 0.4386, 0.7513], ["O", 0.9414, 0.9252, 0.385], ["O", 0.5071, 0.7175, 0.4497], ["O", 0.8505, 0.509, 0.2493], ["O", 0.1303, 0.18, 0.363], ["Si", 0.1008, 0.3611, 0.2479], ["Dy", 0.8764, 0.8687, 0.5596], ["O", 0.6564, 0.8954, 0.7492], ["O", 0.5275, 0.6203, 0.8079], ["Dy", 0.4604, 0.0386, 0.6754], ["Si", 0.4392, 0.5741, 0.6511], ["Si", 0.3579, 0.8655, 0.552], ["Si", 0.1981, 0.1876, 0.3112], ["O", 0.2819, 0.7993, 0.2301], ["O", 0.6403, 0.3811, 0.5878], ["O", 0.168, 0.093, 0.5039], ["O", 0.9114, 0.7629, 0.28], ["O", 0.001, 0.7848, 0.7055], ["O", 0.4503, 0.6857, 0.6108], ["O", 0.3792, 0.0713, 0.3747], ["O", 0.9224, 0.5436, 0.5564], ["Si", 0.1634, 0.3284, 0.6884], ["Si", 0.2293, 0.622, 0.8747], ["O", 0.1297, 0.3283, 0.194], ["Si", 0.7305, 0.433, 0.8086], ["O", 0.7191, 0.5661, 0.8301], ["O", 0.9106, 0.0951, 0.7753], ["O", 0.9393, 0.1298, 0.4285], ["O", 0.2909, 0.4836, 0.6762], ["O", 0.8033, 0.848, 0.679], ["O", 0.3633, 0.1857, 0.6132], ["O", 0.7104, 0.4045, 0.5015], ["O", 0.7669, 0.7097, 0.7546], ["O", 0.6939, 0.9905, 0.4758], ["O", 0.0446, 0.8584, 0.8963], ["Si", 0.4172, 0.9057, 0.2662], ["O", 0.6082, 0.2127, 0.3201], ["H", 0.2174, 0.3299, 0.1901], ["H", 0.1636, 0.8631, 0.2167], ["H", 0.8414, 0.909, 0.2046], ["H", 0.8838, 0.4412, 0.2473], ["H", 0.6132, 0.0878, 0.909], ["H", 0.1213, 0.8391, 0.8957], ["H", 0.8461, 0.3021, 0.9304], ["H", 0.0723, 0.9352, 0.8746]]}, "structure_after_r2scan": {"lattice_angstrom": [[10.97, 0.0, 0.0], [-5.485, 9.5, 0.0], [0.0, 0.0, 28.355]], "sites_fractional": [["W", 0.177, 0.6951, 0.0558], ["S", 0.8439, 0.3614, 0.0018], ["S", 0.8451, 0.3619, 0.1116], ["W", 0.3441, 0.0282, 0.0559], ["S", 0.0103, 0.6948, 0.0003], ["S", 0.0108, 0.695, 0.1114], ["W", 0.177, 0.1944, 0.0554], ["S", 0.8438, 0.861, 0.0006], ["S", 0.8442, 0.8607, 0.1113], ["W", 0.3443, 0.5287, 0.0557], ["S", 0.0103, 0.1943, 0.0002], ["S", 0.0101, 0.1933, 0.1108], ["W", 0.5106, 0.8612, 0.0562], ["S", 0.1779, 0.5285, 0.0005], ["S", 0.1778, 0.5299, 0.1107], ["W", 0.5111, 0.3614, 0.0561], ["S", 0.1775, 0.0275, 0.0002], ["S", 0.1775, 0.0287, 0.1108], ["W", 0.677, 0.6943, 0.056], ["S", 0.3447, 0.3618, 0.0004], ["S", 0.3435, 0.3611, 0.1109], ["W", 0.8442, 0.0277, 0.056], ["S", 0.5111, 0.6955, 0.0005], ["S", 0.5104, 0.6944, 0.1114], ["W", 0.677, 0.194, 0.0566], ["S", 0.3439, 0.8611, 0.001], ["S", 0.3434, 0.8614, 0.1115], ["W", 0.8441, 0.529, 0.0561], ["S", 0.5115, 0.1952, 0.0008], ["S", 0.5101, 0.1943, 0.1116], ["W", 0.011, 0.8613, 0.0558], ["S", 0.6772, 0.5279, 0.0006], ["S", 0.6774, 0.5281, 0.1115], ["W", 0.0117, 0.3613, 0.0561], ["S", 0.6782, 0.028, 0.0014], ["S", 0.6775, 0.0274, 0.1118], ["O", 0.091, 0.8853, 0.2105], ["O", 0.0489, 0.7332, 0.621], ["O", 0.8171, 0.3759, 0.6732], ["Si", 0.8435, 0.7347, 0.7053], ["O", 0.9384, 0.3465, 0.7471], ["Si", 0.4373, 0.909, 0.8695], ["O", 0.5483, 0.1039, 0.7431], ["O", 0.3643, 0.0029, 0.2886], ["O", 0.9047, 0.9641, 0.233], ["Si", 0.0068, 0.2643, 0.7749], ["O", 0.349, 0.7619, 0.3155], ["O", 0.4303, 0.0025, 0.8264], ["O", 0.1888, 0.5103, 0.2737], ["O", 0.0335, 0.3343, 0.666], ["O", 0.6113, 0.9241, 0.665], ["O", 0.1494, 0.3052, 0.7452], ["Si", 0.7766, 0.562, 0.3927], ["O", 0.0683, 0.6507, 0.304], ["Si", 0.5336, 0.8681, 0.4663], ["Si", 0.1995, 0.9633, 0.5071], ["Dy", 0.3742, 0.4905, 0.4534], ["Si", 0.1059, 0.7446, 0.6752], ["Si", 0.1285, 0.2087, 0.5199], ["O", 0.9321, 0.2977, 0.2567], ["Si", 0.8611, 0.0269, 0.4725], ["O", 0.6988, 0.0812, 0.8145], ["O", 0.3206, 0.9954, 0.5463], ["Si", 0.7591, 0.9801, 0.796], ["O", 0.9509, 0.1016, 0.5211], ["O", 0.0788, 0.9985, 0.6024], ["Si", 0.0626, 0.6981, 0.5665], ["Si", 0.852, 0.79, 0.4217], ["O", 0.7039, 0.8959, 0.5805], ["O", 0.8821, 0.4521, 0.8283], ["O", 0.56, 0.3129, 0.6756], ["Dy", 0.7428, 0.1393, 0.2915], ["O", 0.4634, 0.8709, 0.5162], ["O", 0.4706, 0.9337, 0.601], ["O", 0.1867, 0.3452, 0.4883], ["O", 0.357, 0.2248, 0.3146], ["O", 0.362, 0.59, 0.8894], ["Si", 0.6621, 0.8375, 0.6999], ["O", 0.2576, 0.9433, 0.4575], ["O", 0.0771, 0.5136, 0.8902], ["Si", 0.5728, 0.1162, 0.7991], ["O", 0.6137, 0.2713, 0.8205], ["O", 0.6995, 0.6601, 0.4015], ["O", 0.7707, 0.857, 0.8265], ["O", 0.5158, 0.1716, 0.4605], ["O", 0.5185, 0.8292, 0.8479], ["O", 0.684, 0.4068, 0.4139], ["Si", 0.1997, 0.154, 0.6131], ["O", 0.7668, 0.6462, 0.5561], ["Si", 0.5962, 0.3424, 0.4626], ["O", 0.162, 0.2659, 0.2747], ["O", 0.475, 0.93, 0.4262], ["O", 0.8502, 0.0862, 0.3424], ["O", 0.5489, 0.6713, 0.6948], ["Si", 0.9599, 0.0773, 0.3758], ["O", 0.1879, 0.2084, 0.6653], ["O", 0.025, 0.3155, 0.829], ["O", 0.1905, 0.2563, 0.5731], ["O", 0.8391, 0.2674, 0.8974], ["O", 0.4843, 0.3937, 0.4704], ["O", 0.8575, 0.8712, 0.4724], ["O", 0.9157, 0.6822, 0.424], ["Si", 0.5147, 0.3445, 0.6228], ["O", 0.8161, 0.5483, 0.3399], ["Si", 0.9075, 0.6096, 0.2917], ["O", 0.0702, 0.587, 0.6927], ["O", 0.2221, 0.7243, 0.5603], ["O", 0.2679, 0.8632, 0.6803], ["Si", 0.9512, 0.383, 0.8613], ["O", 0.0605, 0.8173, 0.529], ["Si", 0.9695, 0.4171, 0.6948], ["Si", 0.7078, 0.6923, 0.8085], ["Si", 0.5692, 0.8598, 0.6099], ["Si", 0.7636, 0.4996, 0.5513], ["O", 0.2772, 0.6225, 0.8169], ["Si", 0.7172, 0.4288, 0.6963], ["Si", 0.2103, 0.6626, 0.2829], ["O", 0.5212, 0.0082, 0.9135], ["O", 0.2801, 0.7851, 0.8865], ["Si", 0.4344, 0.6607, 0.8374], ["Si", 0.4376, 0.1349, 0.3249], ["O", 0.0999, 0.0073, 0.2936], ["Si", 0.4094, 0.0333, 0.4293], ["O", 0.4851, 0.4729, 0.6258], ["Si", 0.0007, 0.9, 0.253], ["O", 0.7609, 0.5849, 0.6769], ["O", 0.5691, 0.9568, 0.2597], ["O", 0.7312, 0.4402, 0.7521], ["O", 0.9256, 0.9146, 0.3841], ["O", 0.4947, 0.7096, 0.4581], ["O", 0.846, 0.4952, 0.2497], ["O", 0.1257, 0.1752, 0.3621], ["Si", 0.0966, 0.3541, 0.2504], ["Dy", 0.8812, 0.8699, 0.5627], ["O", 0.6606, 0.8942, 0.7511], ["O", 0.5354, 0.622, 0.8086], ["Dy", 0.4656, 0.0418, 0.676], ["Si", 0.4451, 0.5783, 0.6523], ["Si", 0.3645, 0.8777, 0.5549], ["Si", 0.1896, 0.1693, 0.3101], ["O", 0.2766, 0.7756, 0.2378], ["O", 0.6485, 0.3843, 0.5899], ["O", 0.1684, 0.0902, 0.5022], ["O", 0.9001, 0.7478, 0.2774], ["O", 0.0083, 0.7885, 0.7063], ["O", 0.4546, 0.692, 0.6138], ["O", 0.3819, 0.0757, 0.3787], ["O", 0.9318, 0.5419, 0.5568], ["Si", 0.1681, 0.3303, 0.6885], ["Si", 0.2335, 0.6212, 0.874], ["O", 0.1354, 0.3634, 0.1946], ["Si", 0.7352, 0.4322, 0.8094], ["O", 0.7216, 0.5628, 0.8311], ["O", 0.9141, 0.0931, 0.7755], ["O", 0.9484, 0.1265, 0.43], ["O", 0.2966, 0.4854, 0.6771], ["O", 0.8093, 0.8505, 0.6808], ["O", 0.3707, 0.1917, 0.6145], ["O", 0.7141, 0.4071, 0.5037], ["O", 0.7762, 0.7131, 0.7568], ["O", 0.6998, 0.9843, 0.4736], ["O", 0.9973, 0.8104, 0.8694], ["Si", 0.4085, 0.8875, 0.2737], ["O", 0.6042, 0.2073, 0.3209], ["H", 0.2234, 0.3672, 0.1882], ["H", 0.1562, 0.8516, 0.2171], ["H", 0.8398, 0.9129, 0.208], ["H", 0.8818, 0.4295, 0.2476], ["H", 0.6164, 0.0839, 0.9082], ["H", 0.0798, 0.8123, 0.882], ["H", 0.8431, 0.3002, 0.9297], ["H", 0.0025, 0.895, 0.8814]]}, "definitions": "The barrier for holes is the channel's valence edge less the insulator's, and that for electrons is the insulator's conduction edge less the channel's. By our own rule, the glass's valence edge passes over one filled level for every 20 anions, which in oxides usually puts it 0.2 to 0.7 eV under the highest, and with nitrogen can put it further. Its conduction edge passes over up to as many empty levels that are spread over fewer than ten atoms.", "run_times": ["r²SCAN and HSE06 on the channel in our DFT code, 2 runs (3 to 12 atoms): 22 to 28 s each on 16 vCPUs (AMD EPYC, Intel Xeon).", "melt, quench and vibrations of the glass with PET-MAD, 6 runs (115 atoms): 2,038 to 2,723 s each on 4 vCPUs (AMD EPYC).", "r²SCAN relaxation of the glass in our DFT code, 6 runs (115 atoms): 139 to 423 s each on 16 vCPUs (AMD EPYC, Intel Xeon).", "levels of the glass in our DFT code, once with HSE06 and twice with dielectric-dependent PBE0, 6 runs (115 atoms): 228 to 382 s each on 16 vCPUs (AMD EPYC, Intel Xeon).", "melt and quench of the film with PET-MAD, 16 runs (136 atoms): 993 to 2,637 s each on 4 vCPUs (AMD EPYC, Intel Xeon).", "relaxation of the sheet on the film with PET-MAD and D3, 16 runs (172 atoms): 380 to 764 s each on 4 vCPUs (AMD EPYC, Intel Xeon).", "r²SCAN+rVV10 relaxation of the stack in our DFT code, 16 runs (172 atoms): 60 to 128 s each on 16 vCPUs (AMD EPYC, Intel Xeon)."]}